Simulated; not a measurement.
{"formula": "CaZrGeO5", "space_group": "P-1", "property": "Seebeck coefficient against doping and temperature", "of": {"carriers": "holes"}, "method": {"name": "Boltzmann equation at a constant relaxation time, on r²SCAN's bands with spin–orbit coupling", "program": "The DFT code and BoltzTraP2 26.3.1"}, "notes": ["BoltzTraP2 interpolated the bands from 638 k-points that symmetry leaves distinct, and misses further points near the edges by about 2 meV.", "Each mass is that of one parabolic band with as many holes and the same conductivity or Seebeck coefficient.", "While one sign of carrier conducts, the coefficient depends on how the relaxation time changes with energy, and not on its length. The second set of values has scattering in proportion to the density of states, which in doped crystals missed measurements by more, nearly always falling short, and sometimes had the wrong sign.", "Doping only moves the Fermi level in the static crystal's bands, which is crude at 10²¹ per cm³. Phonon drag and polarons are left out, and whether the crystal can be so doped or so heated isn't calculated.", "The remaining notes are on the crystal's structure and ground state.", "The gap in r²SCAN is typically 20 to 30% too narrow, by our tests."], "caution": "Some of these results are doubtful; see the notes after them.", "values": {"net_doping_per_cm3": [1e+18, 1e+19, 1e+20, 1e+21], "seebeck_coefficient_microvolt_per_K": {"300 K": [740, 542, 344, 144], "600 K": [791, 593, 394, 195], "900 K": [822, 623, 425, 226]}, "seebeck_coefficient_with_scattering_by_density_of_states_microvolt_per_K": {"300 K": [725, 527, 329, 134], "600 K": [776, 578, 379, 179], "900 K": [807, 608, 410, 210]}, "seebeck_coefficient_by_axis_microvolt_per_K": {"best conducting": {"300 K": [736, 537, 339, 138], "600 K": [783, 585, 386, 186], "900 K": [812, 614, 415, 215]}, "second": {"300 K": [790, 591, 392, 190], "600 K": [839, 640, 442, 243], "900 K": [868, 670, 471, 272]}, "third": {"300 K": [785, 586, 388, 192], "600 K": [845, 647, 448, 250], "900 K": [874, 676, 477, 278]}}, "conductivity_over_relaxation_time_1e18_per_ohm_m_s": {"300 K": [0.015, 0.15, 1.5, 13], "600 K": [0.01, 0.1, 0.99, 9.0], "900 K": [0.0071, 0.071, 0.7, 6.5]}, "conductivity_over_relaxation_time_by_axis_1e18_per_ohm_m_s": {"best conducting": {"300 K": [0.042, 0.42, 4.1, 36], "600 K": [0.026, 0.26, 2.6, 23], "900 K": [0.018, 0.18, 1.7, 16]}, "second": {"300 K": [0.0027, 0.027, 0.28, 2.9], "600 K": [0.0026, 0.026, 0.26, 2.6], "900 K": [0.0023, 0.023, 0.23, 2.3]}, "third": {"300 K": [0.0014, 0.014, 0.14, 1.5], "600 K": [0.0014, 0.014, 0.14, 1.4], "900 K": [0.0013, 0.013, 0.13, 1.3]}}, "fermi_level_below_the_valence_band_top_eV": {"300 K": [-0.18, -0.12, -0.06, 0.01], "600 K": [-0.4, -0.28, -0.16, -0.03], "900 K": [-0.64, -0.46, -0.28, -0.09]}, "conductivity_mass_in_electron_masses": {"300 K": [1.8, 1.8, 1.9, 2.1], "600 K": [2.8, 2.8, 2.8, 3.1], "900 K": [4.0, 4.0, 4.0, 4.3]}, "seebeck_mass_in_electron_masses": {"300 K": [6.8, 6.8, 6.7, 5.8], "600 K": [5.0, 5.0, 5.0, 4.6], "900 K": [4.2, 4.2, 4.2, 4.0]}, "highest_power_factor_over_relaxation_time_1e10_W_per_m_K2_s": {"300 K": 30, "600 K": 34, "900 K": 33}, "doping_at_that_power_factor_per_cm3": {"300 K": 6e+20, "600 K": 1e+21, "900 K": 1e+21}, "seebeck_coefficient_at_that_power_factor_microvolt_per_K": {"300 K": 187, "600 K": 195, "900 K": 226}, "gap_of_these_bands_eV": 4.53}, "structure": {"cell": {"a": 5.579, "b": 5.79, "c": 7.469, "alpha": 104.42, "beta": 101.78, "gamma": 107.29}, "sites": [["Ca", "2i", 0.3462, 0.6811, 0.2052], ["Zr", "1a", 0, 0, 0], ["Zr", "1b", 0, 0, 0.5], ["Ge", "2i", 0.3148, 0.6747, 0.7508], ["O", "2i", 0.0734, 0.6627, 0.8728], ["O", "2i", 0.1028, 0.9303, 0.2509], ["O", "2i", 0.2829, 0.3748, 0.6045], ["O", "2i", 0.3112, 0.891, 0.6251], ["O", "2i", 0.3975, 0.2459, 0.0567]], "relaxed_in": "r²SCAN", "starting_structure": "a calculated one from the Materials Project"}, "ground_state": {"method": "r²SCAN", "program": "dft", "energy_above_hull_meV_per_atom": 10, "magnetic_order": "none"}, "notes_on_the_results": {"notes": ["The bands have a gap of 4.53 eV, against a gap of 4.53 eV without spin–orbit coupling.", "Within 0.3 eV of their top, the valence bands have maxima at the zone-boundary point k = (0.5, 0, 0) (one valley), at a point near k = (0.11, 0.26, −0.37) (2 valleys, 0.01 eV lower), at a point near k = (0.13, −0.15, 0.08) (2 valleys, 0.09 eV lower), at a point near k = (0.21, 0.31, −0.47) (2 valleys, 0.20 eV lower) and further off at other points. Here k is in the reciprocal axes of the conventional cell. Valleys with a barrier of under 15 meV between them count as one.", "The values without an axis are for grains of all orientations side by side. In so low a symmetry the axes are the conductivity's principal ones, which are found anew at each doping and temperature. It can conduct under 5% as well along the third as it does at best, so the coefficient there is of little use.", "The highest power factor is sought among the dopings of 10¹⁷ to 10²¹ per cm³ that give the coefficient the carriers' own sign, and leave the Fermi level within 0.5 eV of the gap. At 600 and 900 K it is still rising at one of those limits."], "on_the_method": {"known_error": "In our only tests with gaps over 1 eV in r²SCAN, on three oxides and TiCoSb, whose gaps reach 2.2 eV, it fell short of all 14 measured coefficients, typically by a third."}}, "run_times": {"this_property": ["r²SCAN+SOC single point with band energies, 4 runs (16 atoms, 48 k-points): from 38 s (bands at 106 k-points) to 1.7 min (bands at 270 k-points) on 16 vCPUs (AMD EPYC), summing to 4.0 min.", "BoltzTraP2, band interpolation and Boltzmann transport (16 atoms, 15 bands, 638 irreducible k-points): 13 s on 4 vCPUs (AMD EPYC).", "BoltzTraP2, band interpolation and search for valleys (16 atoms, 15 bands, 638 irreducible k-points): 7 s on 4 vCPUs (AMD EPYC).", "Together these used 65 vCPU-minutes."]}}